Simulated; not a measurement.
{"formula": "Ta2PtAl", "space_group": "P4mm", "property": "optical response and colour of a metal", "method": {"name": "r²SCAN", "program": "dft", "known_error": "In our tests on 21 metals, its reflectance near 633 nm missed the measured one by 4 percentage points in the median, but by 19 to 28 in copper, TiN and AuAl₂, and in an earlier test by 38 in VN."}, "notes": ["The spectrum is that of independent particles, without local fields or spin–orbit coupling. The free electrons' damping isn't calculated, but taken as 0.1 eV. The transitions between bands are smeared by 0.1 eV, and their lifetimes, which would smooth peaks and dips, are left out.", "A reflectance is a flat surface's at normal incidence, and the colour is that of its mirror reflection in daylight. They and ε are means over polarisations. The film is free-standing and has that mean ε, and the sunlight is AM1.5G. The sphere is far smaller than the wavelength, and a value for a range is a mean over photon energy. The dip is the lowest clear local minimum from 390 to 750 nm, and its place is only rough.", "The lowest plasmon is taken as the first energy at which ε₁ rises through zero with an ε₂ under 2, or under 5 if that zero is sharp. The strongest peak of energy loss can lie far higher. Over 8 eV ε₁ often grazes zero, so the plasmon can be many eV wide, and another zero could have counted. Its energy hasn't been tested against measurement."], "structure": {"cell": {"a": 2.843, "c": 8.043}, "sites": [["Ta", "1a", 0, 0, 0], ["Ta", "1b", 0.5, 0.5, 0.2885], ["Pt", "1a", 0, 0, 0.5427], ["Al", "1b", 0.5, 0.5, 0.7522]], "relaxed_in": "r²SCAN", "starting_structure": "a calculated one from the Alexandria database"}, "values": {"unscreened_plasma_energy_of_free_electrons_eV": 4.02, "least_unscreened_plasma_energy_over_polarisations_eV": 3.93, "polarisation_of_plasmon_and_onset": "none, as they are those of the mean ε", "lowest_plasmon_eV": 21.54, "interband_onset_eV": null, "reflectance_percent": {"450 nm": 53, "550 nm": 61, "633 nm": 60, "650 nm": 59}, "permittivity_at_633_nm": {"ε1": 2.8, "ε2": 33}, "dip_in_reflectance": {"wavelength_nm": 700, "reflectance_percent": 56}, "interband_ε2": {"0.5 eV": 56, "0.75 eV": 50, "1 eV": 42, "1.25 eV": 32, "1.5 eV": 30, "2 eV": 32, "3 eV": 15, "5 eV": 12}, "colour_CIELAB": {"L*": 82, "a*": -2, "b*": 7, "C*": 7}, "sunlight_absorbed_by_an_opaque_piece_percent": 41, "daylight_through_a_10_nm_film_percent": 17, "width_of_hyperbolic_range_eV": 0.0, "absorption_of_a_small_sphere_in_water_um2_per_um3": {"400 to 700 nm": 13, "700 to 1350 nm": 4.2}, "mean_interband_ε2_from_800_to_2500_nm": 42}, "ground_state": {"method": "r²SCAN", "program": "dft", "energy_above_hull_meV_per_atom": 112, "magnetic_order": "none"}, "notes_on_the_results": {"notes": ["The free electrons' plasma energy is 4.02 eV (4.1 across c and 3.9 along c). The mean ε₁ first rises through zero at 0.69 eV, but with an ε₂ of 57 that is too damped to count as a plasmon. The lowest zero that is sharp, or has little loss, is the plasmon at 21.54 eV.", "The mean ε₂ of the transitions between bands is already over 1 at 0.3 eV, the lowest energy that is looked at, so no onset is given. A clear window, in which it stays under 1 just above the plasmon, is looked for only where the plasmon lies under 5 eV.", "At 633 nm, by axis, ε is 7.9 + 29i across c and −7.5 + 42i along c. Depending on the polarisation, it reflects 56% across c and 68% along c, a contrast of 12 points.", "The absorption of a small sphere of it in water has no strong, clear peak between 0.5 and 5 eV, but rises to 44 μm² per μm³ by 5 eV. The sphere's plasmon needs ε₁ near −3.5 and a small ε₂.", "From 2.61 eV to 3.17 eV, ε₁ is negative for one polarisation and positive for another, and that is the widest of several such stretches. But to count as hyperbolic it has to be larger in size than ε₂ in both, and no such range is 0.05 eV wide. Within that stretch it comes nearest at 3.09 eV, where ε is 2.0 + 17i across c and −1.2 + 9.7i along c."]}, "run_times": {"this_property": ["r²SCAN single point with independent-particle optics (4 atoms, 968 k-points, 484-point k-mesh for the optics, 60 bands, k·p interpolation between the k-points): 73 s on 4 vCPUs (Intel Xeon)."]}}